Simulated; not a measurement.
{"formula": "Rh2CrSi", "space_group": "I4/mmm", "property": "magnetic moments under pressure", "method": {"name": "r²SCAN, from cells of slightly less and more volume with the shape and atoms relaxed, at 0 K", "program": "dft", "known_error": "In our tests of r²SCAN on three strongly magnetic metals, the net moment's fall with pressure was within 12% of the measured one in two of them, but three times too small in YFe₂, and in 29 crystals whose d ln m/d ln V was 1 or more, another meta-GGA found no magnetic order in half, and typically differed by a factor of two in the rest."}, "notes": ["The remaining notes are on the crystal's structure and ground state.", "r²SCAN can give a metal moments that are too large, or that the real one lacks, and can choose the wrong order."], "structure": {"cell": {"a": 3.898, "c": 6.868}, "sites": [["Rh", "4d", 0, 0.5, 0.25], ["Cr", "2a", 0, 0, 0], ["Si", "2b", 0, 0, 0.5]], "relaxed_in": "r²SCAN", "starting_structure": "a calculated one from the Alexandria database"}, "values": {"log_moment_slope_with_log_volume": 1.01, "hydrostatic_bulk_modulus_GPa": 232}, "ground_state": {"method": "r²SCAN", "program": "dft", "energy_above_hull_meV_per_atom": 0, "magnetic_order": "antiferromagnetic"}, "notes_on_the_results": {"notes": ["With 2% less and more volume (steps of 0.02 in ln V), and the shape and atoms relaxed, in the same magnetic order, the pressure changes by +4.86 and −4.41 GPa, which is a bulk modulus of 232 GPa. Each 1% of volume changes a by 0.37% and c by 0.27%.", "The integral of the spin density's size, which is 0.85 μB per atom, changes by −2.03% when squeezed and by +2.00% when stretched, so d ln m/d ln V is 1.01."]}, "run_times": {"this_property": ["r²SCAN relaxation in a fixed cell, 5 runs (8 atoms, 810 k-points, spin-polarised, 1 step): 5 to 13 s each on 16 vCPUs, summing to 50 s."]}}